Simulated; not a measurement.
{"formula": "LaNbIr2Al", "space_group": "I-4m2", "property": "plasma frequency and Fermi velocity", "method": {"name": "r²SCAN", "program": "The DFT code and BoltzTraP2 26.3.1", "known_error": "In our tests on 28 metals, its plasma frequencies missed the measured ones by 13% in the median and were mostly too high, most of all in the magnets Fe and FeSn, at 1.7 and 2.6 times the measured."}, "notes": ["BoltzTraP2 interpolated the bands from 187 irreducible k-points. The sums over the Fermi surface are at 300 K, without spin–orbit coupling. The plasma frequency is Drude's, unscreened. All electrons are taken to have one mean free path λ, which isn't calculated. Correlations that make electrons heavier are left out."], "values": {"plasma_frequency_eV": 3.37, "rms_fermi_velocity_1e5_m_per_s": 2.71, "resistivity_times_mean_free_path_1e-16_ohm_m2": 12.6, "lowest_plasma_frequency_eV": 2.9, "highest_plasma_frequency_eV": 3.58, "resistivity_times_mean_free_path_along_best_axis_1e-16_ohm_m2": 11.4, "resistivity_times_mean_free_path_along_worst_axis_1e-16_ohm_m2": 15.9}, "structure": {"cell": {"a": 4.23, "c": 11.151}, "sites": [["La", "2a", 0, 0, 0], ["Nb", "2c", 0, 0.5, 0.25], ["Ir", "4e", 0, 0, 0.384], ["Al", "2d", 0, 0.5, 0.75]], "relaxed_in": "r²SCAN", "starting_structure": "a calculated one from the Alexandria database"}, "ground_state": {"method": "r²SCAN", "program": "dft", "energy_above_hull_meV_per_atom": 9, "magnetic_order": "none"}, "notes_on_the_results": {"notes": ["The plasma frequency is 3.58 eV in the ab plane and 2.90 along c, with a root mean square of 3.37. On their own k-mesh, these sums have 1.18 states per eV and atom at the Fermi level.", "The resistivity times λ is 11.4 × 10⁻¹⁶ Ω m² in the ab plane and 15.9 along c, with a harmonic mean of 12.6."]}, "run_times": {"this_property": ["r²SCAN single point with band energies, 3 runs (5 atoms, 512 k-points): from 16 s (bands at 89 k-points) to 32 s (bands at 320 k-points) on 4 vCPUs (AMD EPYC), summing to 68 s.", "BoltzTraP2, band interpolation and Boltzmann transport, 2 runs (5 atoms, 4 bands): 3 s (89 irreducible k-points) and 3 s (187 irreducible k-points) on 4 vCPUs (Intel Xeon).", "Together these used 4.9 vCPU-minutes."]}}